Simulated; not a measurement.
{"formula": "V5Mo4Co", "space_group": "P4/mmm", "property": "orbital make-up of the electronic states", "method": {"name": "r²SCAN, with Löwdin's projections of the states", "program": "our DFT code", "known_error": "In our tests on 61 crystals, our DFT code and VASP agreed within 0.05 eV on a centre and 1 point on a share nine times in ten, but another choice of orbitals often changes a share by 10 to 60% of itself, and typically moves a centre by 0.1 eV, or by 0.3 for an early metal's d and 0.7 for a metal's p."}, "notes": ["Our DFT code projects the states on free atoms' orbitals, made orthogonal by Löwdin's method, and our own script averages over energy, so counts and shares are approximate.", "A shell's centre is the mean energy of the middle 80% of its filled states, over all its element's atoms, and its marks are the means around their 10% and 90% points. Its count includes its share of the bonds, so a formally empty shell has one too.", "Energies are from the Fermi level, and states are counted down to −12 eV, or −17 for V 3d and Mo 4d. A shell may have gaps between its marks, so its centre is a mean and needn't be a level. Weight in a distant band can pull a mark far out, and the centre too.", "Densities of states are of both spins, and are converged to about 5%, except beside narrow peaks and in dips. Those at the Fermi level are averaged over about 0.1 eV, so beside a steep edge they take in its tail.", "The rest of the states lies in shells that aren't named, such as most elements' outer s, or in no orbital, as between the atoms. Most metals' empty p shells aren't projected on, so their neighbours' counts and shares take in part of that weight.", "The remaining notes are on the crystal's structure and ground state.", "r²SCAN puts the magnetic metals Cr, Fe and Co too low in energy beside many of their compounds, so one that has been made can seem unstable, most of all where that element is among its competing phases.", "r²SCAN can give a metal moments that are too large, or that the real one lacks, and can choose the wrong order."], "caution": "The crystal's structure or ground state is in some doubt; see the notes after the results.", "structure": {"cell": {"a": 3.04, "c": 15.01}, "sites": [["V", "1a", 0, 0, 0], ["V", "2g", 0, 0, 0.2053], ["V", "2g", 0, 0, 0.4064], ["Mo", "2h", 0.5, 0.5, 0.102], ["Mo", "2h", 0.5, 0.5, 0.307], ["Co", "1d", 0.5, 0.5, 0.5]], "relaxed_in": "r²SCAN", "starting_structure": "a calculated one from the Alexandria database"}, "values": {"filled_shells": {"V 3d": {"electrons_per_atom": 3.9, "centre_eV": -1.77, "lower_mark_eV": -3.7, "upper_mark_eV": -0.4}, "Mo 4d": {"electrons_per_atom": 5.4, "centre_eV": -2.26, "lower_mark_eV": -3.9, "upper_mark_eV": -0.6}, "Co 3d": {"electrons_per_atom": 7.7, "centre_eV": -2.61, "lower_mark_eV": -4.1, "upper_mark_eV": -1.1}}, "states_at_the_fermi_level_per_eV_per_atom": 0.77, "mean_states_per_eV_per_atom_in_ranges_from_the_fermi_level": {"−1.5 to 0 eV": 1.25, "−0.3 to 0 eV": 0.83, "0 to 0.3 eV": 0.64, "0 to 1.5 eV": 0.84}, "shares_at_the_fermi_level_percent": {"V 3d": 53, "Mo 4d": 25, "Co 3d": 6, "the rest": 15}, "states_at_the_fermi_level_per_eV_per_atom_of_its_element": {"V 3d": 0.82, "Mo 4d": 0.49, "Co 3d": 0.48}}, "ground_state": {"method": "r²SCAN", "program": "our DFT code", "energy_above_hull_meV_per_atom": 36, "magnetic_order": "ferromagnetic", "kind_of_order_is_decided_in_this_method": false}, "notes_on_the_results": {"notes": ["Within 1.5 eV of the Fermi level the density of states, per eV and atom and averaged over about 0.1 eV, is highest (1.54) at −0.70 eV. Within 1.5 eV of the Fermi level it is lowest (0.59) at +0.65 eV.", "The remaining notes are on the crystal's structure and ground state.", "The magnetic order is undecided, since the lowest states are too close to rank with confidence."]}, "run_times": {"this_property": ["Our DFT code, r²SCAN single point with density of states (10 atoms, 432 k-points, 2,420-point k-mesh for the density of states, spin-polarised): 81 s on 16 vCPUs (Intel Xeon)."]}}